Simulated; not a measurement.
{"formula": "Pd3AgBi", "space_group": "P2_1/m", "property": "electric field gradients and quadrupole couplings", "method": {"name": "r²SCAN", "program": "our DFT code", "known_error": "In our tests on 74 crystals, 83 quadrupole couplings of various elements lay typically 10% from the measured ones, and within 25% four times in five, though small ones can be far off."}, "notes": ["The gradients are for atoms at rest. Vzz is the tensor's principal value of largest size. A coupling is the size of eQVzz/h, for the isotope's tabulated quadrupole moment Q (Stone, IAEA, INDC(NDS)-0833, 2021, and for Bi arXiv:2503.19488). A site's number counts its element's sites in the structure's order. The gradients are calculated with harder PAW data than usual, which can change the gradients at elements other than Bi by about a tenth.", "Spin–orbit coupling is left out, which can move the gradients at and beside Bi. In our tests it moved some heavy elements' by next to nothing, and Bi's in Bi₂Se₃ by over half."], "caution": "Some of these results are doubtful; see the notes after them.", "values": {"sites": {"Pd1": {"Vzz_1e21_V_per_m2": -3.01, "asymmetry": 0.18, "isotope": "105Pd", "quadrupole_coupling_size_MHz": 48.0, "highest_NQR_line_MHz": 14.3}, "Pd2": {"Vzz_1e21_V_per_m2": -2.72, "asymmetry": 0.44, "isotope": "105Pd", "quadrupole_coupling_size_MHz": 43.4, "highest_NQR_line_MHz": 12.6}, "Pd3": {"Vzz_1e21_V_per_m2": 2.89, "asymmetry": 0.06, "isotope": "105Pd", "quadrupole_coupling_size_MHz": 46.2, "highest_NQR_line_MHz": 13.8}, "Ag": {"Vzz_1e21_V_per_m2": 2.29, "asymmetry": 0.68}, "Bi": {"Vzz_1e21_V_per_m2": 10.3, "asymmetry": 0.59, "Vzz_axis": "at 41° to its shortest bond (to Pd)", "isotope": "209Bi", "quadrupole_coupling_size_MHz": 105, "highest_NQR_line_MHz": 17.0}}}, "structure": {"cell": {"a": 5.114, "b": 4.671, "c": 7.645, "beta": 108.5}, "sites": [["Pd", "2e", 0.0346, 0.25, 0.3974], ["Pd", "2e", 0.4283, 0.25, 0.2004], ["Pd", "2e", 0.8364, 0.25, 0.9951], ["Ag", "2e", 0.6321, 0.25, 0.5873], ["Bi", "2e", 0.2312, 0.25, 0.8016]], "relaxed_in": "r²SCAN", "starting_structure": "a calculated one from the Alexandria database"}, "ground_state": {"method": "r²SCAN", "program": "our DFT code", "energy_above_hull_meV_per_atom": 24, "magnetic_order": "none"}, "notes_on_the_results": {"notes": ["By Löwdin's projections, Bi's p orbital along the axis of Vzz holds 1.05 electrons, and the two across it 1.07 each on average. These counts move charge from anions to cations, so they compare only between sites with like neighbours, and to about 0.03 electron. In our tests an imbalance of under 0.2 electron followed the gradient poorly.", "The gradient at Pd1, Pd2 and Pd3 is what is left of large parts that cancel. In our repeats of gradients over 0.3 × 10²¹ V/m² that passed our other checks, our DFT code's and VASP's sizes differed by over a quarter at 3 of 36 sites of Pd and 12 of 55 of Pt.", "At Pd1, Pd2, Pd3 and Ag, a coarser mesh of k-points may change the gradient by up to a quarter, or by 0.04 × 10²¹ V/m² where it is small."]}, "run_times": {"this_property": ["Our DFT code, r²SCAN single point with electric field gradients, 2 runs (10 atoms, 800 eV cutoff): 80 s (1,080 k-points) and 2.5 min (2,268 k-points) on 16 vCPUs (AMD EPYC).", "Our DFT code, r²SCAN single point (10 atoms, 490 k-points): 21 s on 16 vCPUs (AMD EPYC).", "Together these used 67 vCPU-minutes."]}}